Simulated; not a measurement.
{"material": "amorphous La₉₀Ba₅Hf₅ oxide", "family": "amorphous high-κ oxides", "design": {"base": "La", "second": "Hf", "second_percent": 5, "third": "Ba", "third_percent": 5, "fourth": null, "fourth_percent": 0, "nitrogen": 0}, "nominal_atomic_percent": {"Ba": 2.0, "Hf": 2.0, "La": 36.0, "O": 60.0}, "method": "One cell of this glass, which learned potentials quenched from the melt and DFT then relaxed. One cell's values scatter about the glass's. Springs kept the hot anions from pairing. So fast a quench leaves more disorder than a real glass has, and the composition may really crystallise or unmix. VASP then calculated the cells in r²SCAN+rVV10 at one k-point, without spin. A cell counts as relaxed if no force is over 0.15 eV/Å. A learned potential proposes how the ions follow a strain or a field, and directions in which it slides are pinned. That can leave one cell's modulus a fifth too high. The moduli are Voigt's averages, an upper bound. Neighbours are counted within 1.32 times the cation's usual distance to its three nearest anions, and their means are over the cations. The mean bond length averages each kind of bond's median. The formation energy is from the elements' crystals and molecules, whose runs had their own cutoff and k-meshes, with no correction. The electrons' responses are plain r²SCAN's. The spectrum is of independent electrons on a finer mesh, with the empty bands raised by HSE06's shift. Tauc's line is fitted where α is 30,000 to 200,000 per cm, and no gap is given where it ends well below the cells' lowest transitions. The index is at 633 nm, from ε∞ in a finite field, with that spectrum's dispersion.", "check_against_measurements": {"summary": "Against measurements on dense films and bulk glasses of oxides and oxynitrides, this method's mean error, and its root-mean-square error in a change, were: density 1% low and 5% (45 cases); Young's modulus 18% low and 21% (29 cases); index 1% high and 3% (34 cases); dielectric constant κ 3% low and 37% (76 cases); Tauc gap 13% low and 23% (31 cases, and 1 with no value). Over amorphous materials of all sorts, they were 1% high and 2% for 50 bond lengths, and 1% high and 13% for 53 coordination numbers. No formation energy or thermal conductivity was compared.", "properties": {"density": {"bar": "met", "least_change_taken_as_resolved": "12%"}, "Young's modulus": {"bar": "missed, with an error in a change of 21% (23% among films), against a bar of 11% and 64% for predicting no change", "least_change_taken_as_resolved": "26%"}, "refractive index": {"bar": "missed, with an error in a change of 4.1% among films, against a bar of 3.5% and 19% for predicting no change", "least_change_taken_as_resolved": "7%"}, "dielectric constant κ": {"bar": "missed, with an error in a change of 37% (45% among films), against a bar of 15% and 90% for predicting no change", "least_change_taken_as_resolved": "57%"}, "Tauc gap": {"bar": "missed, with an error in a change of 23%, against a bar of 9% and 39% for predicting no change", "least_change_taken_as_resolved": "26%"}, "mean bond length": {"bar": "missed, with an error in a change of 2.7% among films, against a bar of 2% and 22% for predicting no change", "least_change_taken_as_resolved": "4%"}, "mean coordination number": {"bar": "missed, with an error in a change of 13% (15% among films), against a bar of 10% and 69% for predicting no change", "least_change_taken_as_resolved": "17%"}}}, "known_limit": "In the comparison with measurements, five of nine films with much La or Zr had a calculated κ of 1.6 to 1.8 times the measured one, though two of LaLuO₃ had a third too little. So a rise in κ that comes from adding either may not be real.", "atoms_in_the_cell": {"Ba": 2, "Hf": 2, "La": 36, "O": 60}, "density_g_per_cm3": 6.256, "youngs_modulus_gpa": 84.046, "mean_coordination": 6.2, "mean_bond_length_angstrom": 2.45, "formation_energy_ev_per_atom": -3.623, "static_dielectric_constant": 24.097, "refractive_index": 2.065, "tauc_gap_ev": 4.902, "bulk_modulus_gpa": 78.95, "shear_modulus_gpa": 31.774, "electronic_dielectric_constant": 4.133, "hse06_gap_between_levels_at_gamma_ev": 4.735, "failures": [], "structure_from_the_learned_potential": {"cubic_cell_side_angstrom": 12.043, "positions_angstrom": {"Ba": [[10.459, 7.006, 10.788], [9.134, 10.087, 8.075]], "Hf": [[7.155, 7.296, 9.435], [4.384, 3.224, 5.409]], "La": [[0.671, 4.259, 6.525], [6.164, 3.765, 10.471], [8.115, 3.943, 7.539], [6.313, 6.812, 1.191], [6.687, 5.771, 4.707], [4.275, 0.014, 4.564], [1.104, 1.194, 4.071], [8.925, 1.262, 10.091], [11.32, 3.712, 9.586], [4.231, 9.541, 1.907], [2.153, 0.279, 0.748], [1.193, 9.525, 4.883], [11.882, 11.019, 10.321], [0.63, 8.92, 1.24], [4.206, 9.231, 7.108], [6.111, 0.477, 7.722], [3.903, 9.349, 10.423], [10.019, 10.239, 4.327], [9.915, 3.986, 4.149], [5.638, 0.334, 11.212], [10.232, 1.215, 6.546], [6.697, 9.167, 4.415], [7.7, 0.974, 3.784], [0.89, 8.077, 8.327], [2.779, 2.716, 10.079], [8.282, 9.899, 0.521], [10.504, 0.712, 1.26], [4.34, 5.841, 7.842], [3.298, 6.656, 4.248], [10.213, 6.947, 6.442], [0.421, 3.988, 1.13], [2.746, 6.144, 11.401], [2.42, 0.121, 8.068], [8.653, 3.858, 0.726], [4.356, 3.387, 2.017], [9.757, 7.202, 2.62]], "O": [[2.632, 4.843, 1.496], [1.209, 2.732, 8.335], [0.127, 11.156, 0.7], [5.75, 10.256, 0.079], [8.071, 1.712, 7.932], [1.144, 4.185, 11.034], [10.238, 8.503, 0.755], [11.523, 8.752, 3.307], [5.744, 8.491, 8.885], [5.103, 1.934, 9.484], [5.239, 7.637, 3.196], [9.69, 11.552, 11.483], [2.403, 7.919, 6.145], [5.888, 4.208, 6.404], [6.504, 5.535, 8.876], [2.699, 10.1, 0.241], [4.127, 1.545, 6.569], [4.376, 11.21, 8.852], [8.008, 5.451, 2.701], [0.889, 7.445, 11.5], [1.732, 0.582, 10.439], [11.463, 5.611, 4.974], [7.688, 7.511, 11.331], [3.09, 7.416, 9.157], [8.99, 11.35, 2.465], [10.547, 5.264, 1.367], [2.707, 10.965, 6.079], [7.272, 1.919, 11.736], [5.639, 2.037, 4.117], [8.794, 8.192, 4.914], [2.374, 8.384, 3.018], [5.254, 7.352, 5.942], [8.61, 11.572, 5.609], [11.705, 11.669, 4.988], [8.767, 7.516, 8.394], [0.576, 1.788, 1.919], [5.66, 10.643, 6.059], [11.481, 8.922, 6.407], [10.621, 2.625, 11.794], [8.737, 3.957, 10.059], [4.003, 4.695, 9.903], [11.087, 9.082, 9.458], [8.677, 5.291, 5.727], [11.852, 5.843, 8.257], [1.825, 10.098, 8.96], [2.618, 11.437, 2.998], [4.375, 7.649, 0.151], [3.02, 2.458, 4.01], [10.672, 0.201, 8.701], [5.808, 10.923, 3.214], [11.704, 2.654, 5.078], [7.76, 8.461, 2.241], [4.743, 4.756, 3.89], [9.123, 2.393, 2.422], [3.064, 4.66, 6.174], [3.892, 1.873, 0.212], [8.686, 2.459, 5.26], [7.267, 11.697, 9.621], [6.058, 4.546, 0.595], [10.452, 3.4, 7.517]]}}, "structure_relaxed_by_dft": {"cubic_cell_side_angstrom": 12.05, "positions_angstrom": {"Ba": [[10.482, 6.986, 10.784], [9.176, 10.094, 8.061]], "Hf": [[7.173, 7.288, 9.443], [4.398, 3.26, 5.42]], "La": [[0.69, 4.268, 6.52], [6.16, 3.76, 10.494], [8.113, 3.926, 7.536], [6.305, 6.829, 1.197], [6.717, 5.812, 4.713], [4.284, 0.059, 4.551], [1.123, 1.175, 4.093], [8.906, 1.251, 10.102], [11.344, 3.645, 9.58], [4.224, 9.571, 1.9], [2.143, 0.302, 0.734], [1.162, 9.519, 4.903], [11.892, 11.033, 10.321], [0.627, 8.935, 1.235], [4.203, 9.263, 7.106], [6.112, 0.462, 7.733], [3.901, 9.338, 10.426], [9.992, 10.226, 4.316], [9.943, 3.983, 4.16], [5.636, 0.32, 11.23], [10.246, 1.207, 6.536], [6.713, 9.215, 4.415], [7.699, 0.981, 3.781], [0.903, 8.066, 8.344], [2.804, 2.706, 10.046], [8.294, 9.897, 0.507], [10.505, 0.705, 1.261], [4.366, 5.876, 7.852], [3.314, 6.681, 4.257], [10.221, 6.943, 6.456], [0.441, 3.976, 1.143], [2.749, 6.115, 11.42], [2.398, 0.134, 8.046], [8.656, 3.849, 0.744], [4.353, 3.397, 2.034], [9.767, 7.198, 2.62]], "O": [[2.619, 4.857, 1.525], [1.222, 2.69, 8.297], [0.126, 11.163, 0.698], [5.775, 10.239, 0.095], [8.08, 1.688, 7.93], [1.148, 4.163, 11.025], [10.253, 8.481, 0.746], [11.523, 8.764, 3.305], [5.729, 8.441, 8.869], [5.136, 1.928, 9.49], [5.239, 7.7, 3.189], [9.692, 11.538, 11.479], [2.389, 7.935, 6.171], [5.9, 4.229, 6.422], [6.534, 5.529, 8.883], [2.713, 10.139, 0.21], [4.15, 1.564, 6.569], [4.372, 11.21, 8.844], [7.992, 5.473, 2.694], [0.89, 7.427, 11.539], [1.729, 0.592, 10.433], [11.474, 5.621, 4.98], [7.699, 7.463, 11.343], [3.075, 7.41, 9.193], [8.983, 11.356, 2.46], [10.563, 5.203, 1.464], [2.671, 11.015, 6.036], [7.262, 1.89, 11.779], [5.632, 2.065, 4.085], [8.779, 8.171, 4.941], [2.368, 8.416, 3.045], [5.248, 7.38, 5.926], [8.593, 11.551, 5.598], [11.669, 11.675, 4.956], [8.795, 7.529, 8.423], [0.573, 1.779, 1.943], [5.634, 10.672, 6.049], [11.447, 8.943, 6.419], [10.607, 2.601, 11.806], [8.721, 3.921, 10.062], [4.009, 4.704, 9.902], [11.106, 9.076, 9.479], [8.694, 5.289, 5.727], [11.884, 5.836, 8.243], [1.824, 10.104, 8.932], [2.657, 11.491, 2.957], [4.353, 7.651, 0.158], [3.006, 2.505, 4.036], [10.69, 0.239, 8.711], [5.802, 10.96, 3.214], [11.734, 2.648, 5.082], [7.788, 8.474, 2.265], [4.77, 4.788, 3.904], [9.124, 2.387, 2.427], [3.08, 4.689, 6.196], [3.878, 1.911, 0.194], [8.698, 2.445, 5.264], [7.257, 11.687, 9.652], [6.036, 4.562, 0.607], [10.465, 3.409, 7.506]]}}, "run_times": ["melt and quench on the learned potential PET-MAD-S 1.6 (with VASP's single points, to correct its pressure), 6 runs (100 atoms): 4,330 to 23,404 s each on 4 vCPUs (AMD EPYC, Intel Xeon).", "r²SCAN+rVV10 relaxation in VASP, 6 runs (100 atoms): 646 to 5,078 s each on 16 vCPUs (AMD EPYC, Intel Xeon).", "r²SCAN response to a field in VASP, 4 runs (100 atoms): 3,561 to 5,313 s each on 16 vCPUs (AMD EPYC, Intel Xeon).", "r²SCAN+rVV10 force constants in VASP, 4 runs (100 atoms): 1,838 to 2,742 s each on 16 vCPUs (AMD EPYC, Intel Xeon).", "r²SCAN+rVV10 elastic constants in VASP, 6 runs (100 atoms): 2,102 to 5,603 s each on 16 vCPUs (AMD EPYC, Intel Xeon).", "HSE06 levels in VASP, 4 runs (100 atoms): 402 to 588 s each on 16 vCPUs (AMD EPYC).", "r²SCAN optical spectrum in VASP, 4 runs (100 atoms): 1,530 to 2,342 s each on 16 vCPUs (AMD EPYC, Intel Xeon).", "r²SCAN response to a field in VASP (again, by damped steps, as the Born charges had missed their sum rule) (100 atoms): 6,937 s on 16 vCPUs (AMD EPYC)."]}